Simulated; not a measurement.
{"material": "amorphous Al₆₇Zr₂₇Nb₆ oxide", "nominal_atomic_percent": {"Al": 24.86, "Nb": 2.23, "O": 62.89, "Zr": 10.02}, "how_its_cells_were_made": "The learned potential PET-MAD-S 1.6 cooled 6 melts of about 100 atoms (starting temperature 3600 to 3800 K) at 79 to 84 K/ps, with its pressure corrected to DFT's, to 45% of their starting temperature, and then to 300 K in a few ps. VASP, in r²SCAN+rVV10 without spin, then relaxed each glass's atoms and volume at 0 K. Springs kept the hot anions from pairing. So fast a quench leaves more disorder than a real glass has, and the composition may really crystallise or unmix.", "cell": "Number 5 of 6. One cell's values scatter about the glass's.", "atoms_in_the_cell": {"Al": 24, "Nb": 2, "O": 61, "Zr": 10}, "structure": {"method": "A learned potential's quench, last relaxed in r²SCAN+rVV10 by our DFT code.", "cubic_cell_side_angstrom": 10.238, "positions_angstrom": {"Al": [[2.18, 5.94, 7.05], [0.19, 0.27, 4.14], [5.42, 7.14, 0.6], [3.04, 0.8, 4.25], [0.98, 8.26, 2.27], [9.64, 9.74, 10.01], [8.3, 7.6, 1.7], [6.97, 5.12, 2.54], [0.71, 7.7, 5.32], [7.91, 0.1, 2.36], [2.12, 6.25, 10.23], [3.13, 3.88, 4.95], [2.1, 0.2, 0.34], [3.81, 3.15, 7.83], [0.69, 1.88, 1.94], [4.74, 9.08, 9.22], [5.64, 10.2, 6.89], [5.92, 3.33, 0.14], [6.83, 0.95, 9.89], [0.4, 7.49, 8.56], [3.08, 3.26, 0.36], [6.37, 2.6, 7.32], [3.96, 8.18, 5.23], [3.97, 9.0, 2.2]], "Nb": [[6.93, 7.98, 4.94], [0.48, 2.26, 8.31]], "O": [[10.19, 3.33, 6.97], [6.12, 10.1, 8.77], [1.03, 9.06, 9.32], [2.3, 4.74, 0.84], [9.53, 0.89, 5.5], [6.6, 3.71, 3.69], [5.34, 7.32, 9.04], [9.82, 3.23, 9.63], [0.31, 6.35, 10.02], [8.69, 8.6, 5.21], [5.1, 8.91, 0.84], [8.04, 0.09, 0.57], [1.42, 6.59, 2.44], [2.88, 9.71, 5.36], [5.57, 9.36, 5.07], [7.2, 4.23, 0.94], [9.34, 3.84, 4.52], [0.49, 8.67, 6.83], [3.31, 10.14, 9.36], [7.51, 3.59, 6.23], [1.64, 1.11, 7.2], [7.3, 7.17, 0.33], [9.41, 0.7, 8.49], [7.13, 1.08, 6.46], [4.19, 0.36, 2.97], [2.45, 1.83, 1.17], [0.42, 0.8, 0.5], [2.42, 7.15, 5.77], [3.88, 7.75, 3.44], [5.53, 6.01, 1.94], [6.9, 2.52, 9.02], [6.98, 8.73, 6.96], [4.29, 9.04, 7.35], [7.58, 6.35, 6.4], [2.05, 4.34, 3.68], [4.77, 1.65, 7.26], [0.68, 8.83, 3.92], [4.34, 5.01, 4.35], [8.94, 8.34, 8.69], [2.74, 4.29, 6.64], [7.04, 6.27, 3.99], [9.4, 0.93, 2.87], [8.27, 5.38, 8.59], [2.26, 2.9, 8.9], [7.49, 8.67, 2.87], [3.54, 6.93, 0.81], [1.48, 1.29, 3.59], [5.25, 4.06, 7.05], [4.46, 3.62, 9.48], [10.16, 3.49, 1.89], [5.26, 7.0, 5.77], [6.95, 1.16, 3.43], [2.28, 9.25, 1.65], [0.39, 6.1, 7.32], [10.1, 6.23, 4.85], [4.42, 3.66, 1.76], [3.87, 2.33, 4.58], [5.88, 1.7, 0.95], [8.73, 5.89, 2.13], [9.75, 8.54, 1.32], [2.38, 6.83, 8.56]], "Zr": [[9.19, 5.03, 6.34], [5.99, 5.1, 5.47], [8.12, 2.24, 4.75], [8.76, 9.78, 6.92], [9.06, 4.84, 0.12], [0.23, 4.99, 3.19], [2.33, 9.59, 7.52], [3.5, 5.67, 2.5], [5.22, 2.17, 2.86], [7.25, 7.16, 8.4]]}}, "density": {"method": "The volume that VASP's r²SCAN+rVV10 gave after the learned potential's quench.", "known_error": "It was 4% from the measured density (root mean square) in 45 oxide glasses and dense films.", "g_per_cm3": 4.21}, "thermal_conductivity": {"method": "Calculated by the harmonic theory of Allen and Feldman, in r²SCAN+rVV10 without spin, by our plane-wave PAW DFT code. That relaxed the cell's atoms again at its volume, to 0.003 eV/Å, and found its force constants by perturbation theory, at 500 eV and Γ. They were interpolated to 4×4×4 wavevectors, with the long-ranged forces of the Born charges. A mode's diffusivity sums its couplings to the others by the heat flux, and we gave that sum's delta function a Gaussian's standard deviation of 1.4 meV, which is four spacings of the lower half of the modes. The modes have Bose–Einstein statistics, and the structure is frozen at every temperature. Anharmonicity, the long free paths of sound waves, any electrons' heat and a film's interfaces are left out.", "known_error": "It usually reads low, and it failed its check on films. For about 55 bulk oxide glasses at room temperature, it gave a median 0.8 of the measured value, and 0.65 to 1.1 for eight in ten. About a quarter of those were measured as diffusivities, which we multiplied by our own heat capacities. For 19 oxide and nitride films the median was 0.8 too, but that range was 0.5 to 1.6, and it predicted the changes between one laboratory's films no better than assuming none. In–Zn and In–Ga–Zn oxides read 0.45 to 0.75, and no oxide of Hf or Zr could be checked. Other temperatures are nearly unchecked, and the cold values can be much lower still, as Si₃N₄'s was at 100 K.", "at_300_k_w_per_m_k": 1.24, "along_x_y_and_z_at_300_k_w_per_m_k": [1.2, 1.23, 1.3], "by_temperature_w_per_m_k": {"100 K": 0.509, "150 K": 0.776, "200 K": 0.981, "250 K": 1.13, "300 K": 1.24, "400 K": 1.39, "500 K": 1.47, "600 K": 1.52}}, "dielectric_response": {"method": "Perturbation theory in r²SCAN+rVV10 by our DFT code, on a shifted 2×2×2 mesh, with the ions' part from the harmonic modes at Γ. One soft mode can dominate that part in a cell.", "known_error": "These weren't themselves checked against measurements. In 356 oxide cells both constants were a median 2% above those of a method in VASP, whose static constant erred by about 25% against measured oxides. That one was 1.6 to 1.8 times too high for five of nine films with much La or Zr, and only 0.4 to 0.6 of the four highest measured constants, those of Nb₂O₅, SrTa₂O₆, LaLuO₃ and a bismuth borate.", "electronic_dielectric_constant": 3.65, "static_dielectric_constant": 14.3, "mean_born_charges_e": {"Al": 2.94, "Nb": 5.62, "O": -2.14, "Zr": 4.87}}, "run_times": ["r²SCAN+rVV10 relaxation, perturbation theory with a field and Allen–Feldman sums in our DFT code (97 atoms): 372 s on 16 vCPUs (AMD EPYC)."]}